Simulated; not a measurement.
{"material": "amorphous SiO₂/largely crystalline HfO₂ with an oxide layer of 75% Ba and 25% Mg", "family": "dipole layers between amorphous silica and largely crystalline hafnia", "design": {"dopant": "Ba", "codopant": "Mg", "share": 25}, "added_cations_1e14_per_cm2": {"Ba": 5.44, "Mg": 1.81}, "method": "Learned potentials made this structure. NEP89 quenched the two films, and PET-MAD relaxed them, and then, with every mass set to 25 u, melted the middle of the stack at 5000 K, held it at 3200 K for 4.5 ps, cooled it to 1400 K in 9 ps and then to 100 K, and relaxed it. r²SCAN at 500 eV (PAW, Γ point, dipole correction) then relaxed it for up to 12 steps, towards 0.12 eV/Å. Atoms tagged 0 stayed where the potentials put them, and those tagged 2 moved as one body. The undoped stacks' and crystalline oxides' values were calculated beforehand in the DFT code, with the same PAW files. A threshold shift is the vacuum step of a blank, which is the same stack with a layer of HfO₂, less this stack's.", "check_against_measurements": "This method missed its check: for six elements, differences between mean shifts were 0.32 V off, where 0.25 was allowed and predicting no change gives 0.44. That supports a large change's direction, and not its size. The other quantities are unchecked. No measured shift was compared for Ba.", "limits": "There is no silicon channel, gate metal or fixed charge, and the layer was put at the interface by hand. The potentials have no explicit long-range electrostatics. PET-MAD's energies favour large dipoles more than r²SCAN's do, so it probably exaggerates differences between layers. The slab's free faces can set its gap. The melt's height is fixed by an assumed volume for each oxide, which the added thickness mostly repeats.", "note": "This is one small glass. Its step scatters from glass to glass by 0.6 to 1.2 V, depending on the layer, so only the mean of many is a prediction. A state's shares are as the DFT code divides it among the atoms, and another division would give other shares.", "zero_of_the_shifts": "The blank only adds HfO₂ to HfO₂, which should shift nothing, yet its vacuum step lies 0.26 ± 0.05 V from that of the stack with no layer, for an unknown cause. So the zero of these shifts is unsure by about that much, and those from the blank were mostly more negative than the measured ones.", "threshold_shift_of_all_cells_V": {"mean": -1.314, "standard_error": 0.082, "cells": 126, "mean_from_the_stack_with_no_layer": -1.048}, "r2SCAN": {"vacuum_step_hafnia_less_silica_eV": -0.06, "slab_gap_eV": 2.775, "highest_filled_state_shares": {"O": 0.82, "Si": 0.0, "Hf": 0.0, "Ba": 0.17, "Mg": 0.0}, "lowest_empty_state_shares": {"O": 0.62, "Si": 0.36, "Hf": 0.0, "Ba": 0.02, "Mg": 0.0}, "threshold_shift_V": -1.17, "largest_force_left_eV_per_angstrom": 0.115, "dopants": {"Ba": {"effective_coordination_number": 5.34, "oxygen_bond_angstrom": 2.65, "share_of_its_oxygens_on_Si": 0.74, "share_of_its_oxygens_on_Hf": 0.39}, "Mg": {"effective_coordination_number": 4.67, "oxygen_bond_angstrom": 2.073, "share_of_its_oxygens_on_Si": 0.1, "share_of_its_oxygens_on_Hf": 0.9}}, "Si_O_Si_bridges": 41, "oxygens_on_one_Si": 13, "O_O_bonds": 0}, "structure_from_the_learned_potentials": {"cell_angstrom": [10.5, 10.5, 29.0], "elements": "O Si O O Si Si O O O O O Si O Si O Si O O Si O O O O Si Si O Si O Si O Si O O O Si Si O O Si O O O Si O Si O Si Si Si O O O Si Si O O O Si O O O O O O O Si O O O O O O O O O Hf Hf O O O O O O O O Hf O O O O O O O Hf O O O O O O Hf Hf O O O O Hf O Hf Hf O O O Hf Hf O O O O Hf O O O Hf O Hf O O O Hf Hf Hf O Hf O Hf O Hf Hf Hf Hf O O Hf Ba Mg Ba O O O O O Ba Ba O Mg O O Ba Ba", "tags": "1000001100100110001011011011110010101011100100010011000011100010000010102122111222221221122212122111122111111221111212211121222222222211112211111111111111111111", "positions_angstrom": [[8.384, 9.328, 9.603], [5.124, 1.172, 6.199], [5.323, 3.706, 8.537], [8.865, 1.651, 5.902], [7.66, 2.62, 6.42], [10.136, 1.412, 6.872], [10.283, 2.554, 12.775], [2.844, 3.093, 12.14], [8.237, 4.099, 6.168], [4.528, 6.225, 8.543], [8.968, 7.228, 14.266], [8.641, 9.618, 8.028], [7.549, 8.554, 5.177], [5.341, 1.762, 14.679], [6.713, 1.343, 15.473], [0.167, 6.698, 8.563], [8.772, 8.165, 7.326], [3.753, 8.69, 9.004], [3.035, 10.069, 9.339], [9.89, 0.076, 7.75], [9.629, 4.21, 10.04], [5.437, 1.347, 12.944], [0.75, 8.021, 7.766], [8.207, 6.619, 12.959], [9.671, 10.279, 16.825], [2.434, 0.303, 8.062], [7.271, 8.74, 10.643], [7.869, 7.837, 11.846], [2.18, 3.803, 10.915], [3.365, 4.449, 9.968], [5.025, 7.752, 8.587], [9.002, 6.321, 5.358], [6.036, 1.854, 10.299], [10.246, 2.674, 7.9], [9.502, 1.405, 11.986], [6.013, 2.256, 8.733], [9.787, 0.921, 15.752], [3.163, 4.462, 7.139], [10.285, 2.798, 9.541], [1.243, 5.074, 11.399], [6.531, 9.994, 11.383], [3.552, 1.296, 5.818], [1.809, 5.321, 6.837], [9.777, 8.814, 16.168], [9.44, 5.14, 6.386], [1.423, 5.681, 8.39], [2.34, 0.419, 6.452], [10.22, 5.402, 10.964], [8.935, 7.883, 5.718], [7.305, 10.165, 7.304], [2.842, 0.039, 10.787], [7.854, 1.631, 12.262], [4.047, 4.688, 8.531], [1.264, 8.144, 6.217], [5.156, 1.198, 7.836], [0.493, 4.634, 6.117], [6.157, 7.937, 9.741], [6.434, 1.092, 11.713], [9.586, 1.579, 10.316], [9.471, 5.82, 7.864], [0.996, 1.225, 6.047], [10.416, 8.448, 5.314], [9.356, 5.677, 12.269], [2.024, 6.709, 5.971], [6.22, 2.295, 5.708], [6.49, 9.203, 6.256], [7.465, 2.416, 8.025], [5.609, 8.139, 7.111], [10.281, 6.825, 10.111], [2.268, 9.375, 5.93], [1.359, 2.842, 9.902], [5.518, 10.246, 5.521], [4.429, 5.109, 23.773], [2.752, 3.556, 18.429], [6.914, 10.358, 22.006], [8.388, 3.358, 23.392], [9.389, 6.981, 19.672], [5.544, 8.649, 20.069], [3.75, 6.146, 13.682], [1.664, 3.355, 22.007], [4.431, 8.607, 23.77], [6.911, 3.359, 22.01], [9.636, 3.366, 21.805], [4.432, 1.608, 23.77], [2.804, 6.379, 18.489], [5.799, 5.109, 22.3], [4.389, 10.36, 21.813], [9.898, 10.456, 12.517], [5.669, 3.3, 18.15], [1.664, 6.855, 22.009], [1.989, 1.603, 23.82], [9.684, 1.61, 23.759], [8.26, 1.522, 19.856], [0.55, 5.105, 22.292], [0.291, 10.36, 18.073], [7.243, 8.609, 23.821], [1.988, 5.102, 23.822], [0.33, 1.557, 20.154], [3.088, 8.635, 19.683], [5.614, 1.602, 20.107], [1.678, 1.721, 18.663], [0.553, 8.604, 22.29], [4.385, 6.86, 21.814], [5.128, 5.079, 20.216], [5.535, 10.45, 18.128], [7.914, 5.378, 16.294], [6.872, 1.639, 18.319], [3.081, 1.626, 20.08], [6.716, 8.564, 18.144], [0.554, 1.604, 22.289], [7.244, 1.607, 23.82], [6.047, 8.658, 16.294], [0.277, 7.033, 18.113], [9.407, 10.273, 19.769], [4.373, 3.28, 19.662], [1.989, 8.606, 23.82], [5.177, 3.353, 14.657], [6.913, 6.858, 22.01], [1.666, 10.355, 22.004], [1.27, 5.091, 18.122], [5.759, 6.727, 18.259], [0.294, 3.204, 18.118], [9.682, 5.11, 23.766], [9.359, 3.352, 19.576], [9.684, 8.606, 23.761], [8.39, 6.856, 23.393], [4.384, 3.363, 21.815], [9.636, 6.859, 21.805], [7.242, 5.108, 23.823], [3.134, 3.354, 23.399], [8.39, 10.356, 23.39], [5.801, 1.607, 22.298], [9.639, 10.358, 21.805], [3.136, 10.354, 23.396], [0.288, 8.656, 20.154], [9.349, 6.718, 16.283], [2.824, 0.109, 18.072], [4.366, 6.914, 19.668], [3.136, 6.854, 23.399], [5.802, 8.608, 22.298], [4.199, 10.389, 19.679], [8.207, 8.701, 19.927], [0.385, 5.108, 20.002], [1.8, 8.551, 18.151], [7.982, 9.797, 14.236], [7.091, 4.936, 18.096], [5.322, 6.045, 15.566], [8.356, 5.155, 19.624], [8.272, 10.364, 17.785], [4.099, 0.803, 15.122], [0.452, 5.422, 16.221], [2.748, 8.463, 16.483], [5.038, 4.466, 12.361], [1.66, 6.793, 14.073], [8.305, 7.322, 17.921], [4.311, 9.837, 16.407], [8.182, 3.105, 17.912], [6.918, 5.822, 13.352], [1.978, 1.048, 13.246], [8.711, 3.179, 15.066]]}, "structure_after_r2SCAN": {"cell_angstrom": [10.5, 10.5, 29.0], "elements": "O Si O O Si Si O O O O O Si O Si O Si O O Si O O O O Si Si O Si O Si O Si O O O Si Si O O Si O O O Si O Si O Si Si Si O O O Si Si O O O Si O O O O O O O Si O O O O O O O O O Hf Hf O O O O O O O O Hf O O O O O O O Hf O O O O O O Hf Hf O O O O Hf O Hf Hf O O O Hf Hf O O O O Hf O O O Hf O Hf O O O Hf Hf Hf O Hf O Hf O Hf Hf Hf Hf O O Hf Ba Mg Ba O O O O O Ba Ba O Mg O O Ba Ba", "tags": "1000001100100110001011011011110010101011100100010011000011100010000010102122111222221221122212122111122111111221111212211121222222222211112211111111111111111111", "positions_angstrom": [[8.393, 9.37, 9.591], [5.124, 1.172, 6.199], [5.323, 3.706, 8.537], [8.865, 1.651, 5.902], [7.66, 2.62, 6.42], [10.136, 1.412, 6.872], [10.409, 2.567, 12.522], [2.927, 3.041, 12.114], [8.237, 4.099, 6.168], [4.528, 6.225, 8.543], [9.086, 7.392, 13.985], [8.641, 9.618, 8.028], [7.549, 8.554, 5.177], [5.427, 1.984, 14.603], [6.774, 1.6, 15.504], [0.167, 6.698, 8.563], [8.772, 8.165, 7.326], [3.753, 8.69, 9.004], [2.914, 10.001, 9.364], [9.89, 0.076, 7.75], [9.659, 4.189, 9.989], [5.604, 1.42, 12.956], [0.75, 8.021, 7.766], [8.244, 6.663, 12.818], [9.965, 10.407, 16.373], [2.434, 0.303, 8.062], [7.268, 8.781, 10.597], [7.923, 7.838, 11.699], [2.204, 3.75, 10.925], [3.346, 4.439, 9.944], [5.025, 7.752, 8.587], [9.002, 6.321, 5.358], [6.062, 1.866, 10.292], [10.246, 2.674, 7.9], [9.598, 1.365, 11.853], [6.013, 2.256, 8.733], [10.11, 1.064, 15.309], [3.163, 4.462, 7.139], [10.324, 2.777, 9.523], [1.264, 5.029, 11.39], [6.559, 10.025, 11.376], [3.552, 1.296, 5.818], [1.809, 5.321, 6.837], [10.183, 8.942, 15.74], [9.44, 5.14, 6.386], [1.423, 5.681, 8.39], [2.34, 0.419, 6.452], [10.25, 5.354, 10.94], [8.935, 7.883, 5.718], [7.305, 10.165, 7.304], [2.619, -0.113, 10.805], [7.97, 1.636, 12.189], [4.047, 4.688, 8.531], [1.264, 8.144, 6.217], [5.156, 1.198, 7.836], [0.493, 4.634, 6.117], [6.157, 7.974, 9.715], [6.526, 1.131, 11.688], [9.589, 1.525, 10.194], [9.471, 5.82, 7.864], [0.996, 1.225, 6.047], [10.416, 8.448, 5.314], [9.321, 5.587, 12.205], [2.024, 6.709, 5.971], [6.22, 2.295, 5.708], [6.49, 9.203, 6.256], [7.465, 2.416, 8.025], [5.609, 8.139, 7.111], [10.309, 6.803, 10.116], [2.268, 9.375, 5.93], [1.392, 2.806, 9.885], [5.518, 10.246, 5.521], [4.607, 5.258, 23.3], [2.944, 3.69, 17.978], [7.092, 10.507, 21.533], [8.567, 3.508, 22.92], [9.575, 7.138, 19.229], [5.729, 8.787, 19.625], [3.836, 6.306, 13.313], [1.842, 3.504, 21.534], [4.609, 8.756, 23.297], [7.089, 3.508, 21.537], [9.814, 3.516, 21.332], [4.61, 1.757, 23.297], [3.021, 6.508, 18.007], [5.977, 5.258, 21.827], [4.567, 10.509, 21.34], [9.991, 10.428, 12.384], [5.838, 3.482, 17.67], [1.842, 7.004, 21.536], [2.167, 1.752, 23.347], [9.862, 1.759, 23.286], [8.438, 1.646, 19.3], [0.728, 5.255, 21.819], [0.512, 10.525, 17.658], [7.421, 8.758, 23.348], [2.166, 5.252, 23.349], [0.504, 1.723, 19.69], [3.286, 8.758, 19.22], [5.783, 1.763, 19.618], [1.875, 1.859, 18.216], [0.731, 8.753, 21.817], [4.563, 7.01, 21.342], [5.332, 5.22, 19.744], [5.729, 10.561, 17.714], [8.127, 5.556, 15.924], [7.015, 1.817, 17.703], [3.255, 1.772, 19.632], [6.91, 8.724, 17.749], [0.732, 1.754, 21.816], [7.422, 1.756, 23.347], [6.212, 8.813, 15.867], [0.48, 7.121, 17.69], [9.57, 10.441, 19.3], [4.566, 3.42, 19.203], [2.167, 8.755, 23.348], [5.294, 3.559, 14.482], [7.091, 7.007, 21.538], [1.844, 10.505, 21.531], [1.478, 5.205, 17.675], [5.986, 6.887, 17.834], [0.482, 3.334, 17.638], [9.86, 5.26, 23.293], [9.546, 3.471, 19.097], [9.862, 8.756, 23.288], [8.568, 7.006, 22.921], [4.562, 3.513, 21.342], [9.814, 7.008, 21.332], [7.42, 5.257, 23.35], [3.312, 3.503, 22.926], [8.568, 10.506, 22.918], [5.979, 1.757, 21.826], [9.818, 10.508, 21.332], [3.314, 10.503, 22.924], [0.478, 8.797, 19.669], [9.581, 6.852, 15.913], [3.015, 0.221, 17.644], [4.56, 7.049, 19.216], [3.314, 7.003, 22.926], [5.98, 8.758, 21.825], [4.384, 10.541, 19.24], [8.377, 8.873, 19.503], [0.599, 5.225, 19.552], [1.97, 8.666, 17.724], [7.988, 9.868, 14.103], [7.268, 5.07, 17.668], [5.338, 6.214, 15.293], [8.572, 5.308, 19.148], [8.51, 10.447, 17.228], [4.172, 1.058, 15.027], [0.664, 5.539, 15.765], [2.906, 8.588, 16.025], [5.101, 4.552, 12.161], [1.813, 7.154, 13.714], [8.538, 7.561, 17.481], [4.45, 9.958, 16.094], [8.374, 3.275, 17.43], [6.937, 5.918, 13.226], [1.922, 1.055, 13.338], [8.972, 3.381, 14.776]]}, "run_times": ["melt and quench of 2 cells with the learned potential PET-MAD, 64 runs (160 atoms): 1,938 to 5,224 s each on 4 vCPUs (AMD EPYC, Intel Xeon).", "r²SCAN relaxation, 127 runs (160 atoms): 118 to 1,087 s each on 16 vCPUs (AMD EPYC, Intel Xeon).", "HSE06 single point, 4 runs (160 atoms): 480 to 941 s each on 16 vCPUs (AMD EPYC, Intel Xeon)."]}